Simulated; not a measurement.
{"formula": "K3NaTl2I6", "space_group": "C2/m", "property": "relaxed structure and formation energy", "method": {"name": "r²SCAN+rVV10", "program": "our DFT code"}, "notes": ["A learned potential took the relaxation's first steps, and DFT finished it. No distortion of lower symmetry was looked for, except any that an order of spins or orbitals brings, so the crystal may be unstable against one.", "The values with spin–orbit coupling rest on a further run, with no atom moved. All the others leave it out. In our tests on six compounds, our DFT code and VASP differed by 0.01 eV per atom on average in the coupling's effect on the formation energy.", "The hull is built from a list of measured and predicted phases of these elements, in the same method. Most of those were relaxed by a learned potential and then loosely by DFT, which in a few left the potential's cell as it was.", "Without spin–orbit coupling, which lowers free atoms of Tl, Pb, Bi and Po, the cohesive energy is too high.", "A label such as K1 counts that element's sites, in the structure's order.", "The formation energy is relative to bcc K, bcc Na, hcp Tl and solid I₂.", "Our list of phases has no other structure of this formula, so none was compared.", "Without spin–orbit coupling, the gap in r²SCAN+rVV10 of a halide of Tl or Pb is typically about 10% too narrow.", "With spin–orbit coupling a gap in r²SCAN+rVV10 is usually too narrow, so it needn't be nearer the real one than the gap without."], "structure": {"cell": {"a": 8.482, "b": 14.669, "c": 8.422, "beta": 109.66}, "sites": [["K", "2a", 0, 0, 0], ["K", "4g", 0, 0.3269, 0], ["Na", "2d", 0, 0.5, 0.5], ["Tl", "4h", 0, 0.1644, 0.5], ["I", "4i", 0.2649, 0, 0.7451], ["I", "8j", 0.2385, 0.3411, 0.7406]], "relaxed_in": "r²SCAN+rVV10", "before_relaxation": {"source": "a calculated one from the Alexandria database", "space_group": "C2/m", "cell": {"a": 8.649, "b": 14.976, "c": 8.605, "beta": 109.65}, "sites": [["K", "2a", 0, 0, 0], ["K", "4g", 0, 0.3285, 0], ["Na", "2d", 0, 0.5, 0.5], ["Tl", "4h", 0, 0.1651, 0.5], ["I", "4i", 0.2641, 0, 0.7412], ["I", "8j", 0.2392, 0.3409, 0.741]]}}, "values": {"formation_energy_eV_per_atom": -1.315, "energy_above_hull_meV_per_atom": 18, "cohesive_energy_eV_per_atom": 2.76, "band_gap_eV": 3.66, "gap_is_direct": false, "least_direct_gap_eV": 3.7, "density_g_per_cm3": 4.41, "volume_Å3_per_atom": 41.12, "magnetic_order": "none", "formation_energy_with_spin_orbit_eV_per_atom": -1.277, "band_gap_with_spin_orbit_eV": 3.33, "least_direct_gap_with_spin_orbit_eV": 3.35, "dimensions_of_bonding": 3, "is_polar": false, "nearest_neighbours_Å": {"Na–I": 3.3, "K–I": 3.45, "Tl–I": 3.47}, "neighbours": {"K1": "6 I (4 at 3.45 and 2 at 3.59 Å) [KI₆ octahedron, angles 85 to 95°]", "K2": "6 I (2 at 3.45, 2 at 3.49 and 2 at 3.54 Å) [KI₆ octahedron, angles 84 to 93°]", "Na": "6 I (4 at 3.30 and 2 at 3.32 Å) [NaI₆ octahedron]", "Tl": "6 I (4 at 3.47 and 2 at 3.49 Å) [TlI₆ octahedron, angles 84 to 93°]", "I1": "1 Na at 3.32 Å, 2 Tl at 3.47 Å and 3 K (2 at 3.49 and 1 at 3.59 Å)", "I2": "1 Na at 3.30 Å, 3 K (2 at 3.45 and 1 at 3.54 Å) and 2 Tl at 3.47 and 3.49 Å"}, "lowest_mixture_of_other_formulas": [{"formula": "KI", "space_group": "Fm-3m", "share_of_atoms": 0.5, "formation_energy_eV_per_atom": -1.693, "structure_is_from": "the Materials Project"}, {"formula": "TlI", "space_group": "Cmcm", "share_of_atoms": 0.333, "formation_energy_eV_per_atom": -0.724, "structure_is_from": "the Materials Project"}, {"formula": "NaI", "space_group": "Fm-3m", "share_of_atoms": 0.167, "formation_energy_eV_per_atom": -1.472, "structure_is_from": "the Materials Project"}], "energy_above_that_mixture_meV_per_atom": 18}, "notes_on_the_results": {"notes": ["Through its 6 I, Na shares edges with 6 Tl. Through its 6 I, Tl shares edges with 3 Na and 3 Tl. That count leaves out K.", "No moments survive from a start with parallel spins.", "The band gap is indirect, from the zone-boundary point k = (0, 1, 0) to the zone-boundary point k = (0, 0, 0.5). The least direct gap lies at the zone-boundary point k = (0, 0, 0.5). Here k is in the reciprocal axes of the conventional cell."], "on_the_method": {"known_error": "On compounds with a large volume per atom in our tests, it missed measured formation enthalpies by 0.06 eV per atom and volumes by 1.7% on average. Its competing phases and elements may have used any of our builds. Put on one zero, their energies agreed within 0.13 meV per atom in nine of ten, but about one magnetic run in fifty ended in another state."}}, "run_times": {"relaxation_and_ground_state": ["The learned potential PET-MAD, first guess at the structure, which DFT may not use (12 atoms): 10 s on 4 vCPUs (AMD EPYC).", "Our DFT code, r²SCAN+rVV10 single point, 2 runs (12 atoms): 15 s (18 k-points) and 36 s (3×3×3 k-mesh, spin-polarised) on 4 vCPUs (Intel Xeon).", "Our DFT code, r²SCAN+rVV10 relaxation, 2 runs (12 atoms): 17 s (3×3×3 k-mesh, 5 steps) and 27 s (100 k-points, 2 steps) on 16 vCPUs (Intel Xeon).", "Our DFT code, r²SCAN+rVV10 single point with band energies, 2 runs (12 atoms, 3×3×3 k-mesh): 13 s (bands at 65 k-points) and 15 s (bands at 76 k-points) on 16 vCPUs (Intel Xeon).", "Our DFT code, r²SCAN+rVV10+SOC single point with band energies, 2 runs (12 atoms, 18 k-points): 16 s (bands at 11 k-points) and 30 s (with a search for the band edges over many further k-points) on 16 vCPUs.", "Together these used 36 vCPU-minutes."]}}